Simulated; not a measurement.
{"formula": "Li5Cr2N5", "space_group": "P-1", "property": "magnetic ground state among collinear orders", "method": {"name": "r²SCAN", "program": "dft", "known_error": "On metals of V to Ni other than oxides and halides in our tests, it told rightly whether a magnet has a net moment or is an antiferromagnet in 82 of 96, made strong magnets' net moments 14% too large on average, and gave moments to 13 of 22 that have no magnetic order. Its competing phases and elements may have used any of our builds. Put on one zero, their energies agreed within 0.13 meV per atom in nine of ten, but about one magnetic run in fifty ended in another state."}, "notes": ["The moments are spins alone, and a site's is that within a sphere whose radius is about 0.4 of its atom's shortest bond.", "A label such as Cr1 counts that element's sites, in the structure's order.", "The polarisation is averaged over about 0.1 eV.", "r²SCAN can give a metal moments that are too large, or that the real one lacks, and can choose the wrong order."], "caution": "Some of these results are doubtful; see the notes after them.", "values": {"magnetic_order": "ferromagnetic", "kind_of_order_is_decided_in_this_method": false, "net_moment_μB_per_formula_unit": 2.0, "magnetisation_T": 0.2, "site_moments_μB": {"Cr1": 0.95, "Cr2": 0.64, "N1": -0.1, "N3": -0.06}, "spin_polarisation_at_fermi_level_percent": 100, "whole_band_gap_of_the_insulating_spin_eV": 1.95, "list_of_orders_from_another_structure_or_filling": [{"order": "spins opposed in half of the Cr–Cr pairs at 2.95 Å, none at 3.61 Å, 1/3 at 4.67 Å and 1/4 at 4.69 Å", "energy_meV_per_magnetic_atom": -6.2}, {"order": "spins opposed in half of the Cr–Cr pairs at 2.95 Å, none at 3.61 Å, 2/3 at 4.67 Å and 3/4 at 4.69 Å", "energy_meV_per_magnetic_atom": -1.8}, {"order": "parallel spins", "energy_meV_per_magnetic_atom": 0}, {"order": "spins opposed in none of the Cr–Cr pairs at 2.95 Å, none at 3.61 Å, 1/3 at 4.67 Å and none at 4.69 Å", "energy_meV_per_magnetic_atom": 2.1}, {"order": "spins opposed in all of the Cr–Cr pairs at 2.95 Å, all at 3.61 Å, none at 4.67 Å and half at 4.69 Å (0.4 μB on Cr)", "energy_meV_per_magnetic_atom": 49}]}, "structure": {"cell": {"a": 4.887, "b": 6.223, "c": 8.167, "alpha": 94.33, "beta": 107.2, "gamma": 95.04}, "sites": [["Li", "1a", 0, 0, 0], ["Li", "1c", 0, 0.5, 0], ["Li", "2i", 0.2974, 0.0177, 0.5591], ["Li", "2i", 0.2979, 0.519, 0.5593], ["Li", "2i", 0.4915, 0.1002, 0.8776], ["Li", "2i", 0.4932, 0.5998, 0.8777], ["Cr", "2i", 0.0725, 0.2268, 0.2946], ["Cr", "2i", 0.0759, 0.7269, 0.2953], ["N", "2i", 0.0031, 0.2508, 0.5032], ["N", "2i", 0.2169, 0.3189, 0.8755], ["N", "2i", 0.2197, 0.8189, 0.8764], ["N", "2i", 0.2788, 0.9874, 0.2926], ["N", "2i", 0.2799, 0.4944, 0.2928]], "relaxed_in": "r²SCAN", "starting_structure": "a calculated one from the Alexandria database"}, "ground_state": {"method": "r²SCAN", "program": "dft", "energy_above_hull_meV_per_atom": 78}, "notes_on_the_results": {"notes": ["Opposed spins lay about as low or lower in the rougher runs, and that order may not have been relaxed in the structure by which parallel spins then gained, so the kind of order isn't decided.", "By their coarse meshes of k-points, the list's energies can be several meV off.", "The runs in the list of orders had another structure, spin state or filling of the orbitals than the ground state, so their energies don't measure the coupling of its spins.", "The crystal's relaxation began in space group C2/m with 12 atoms in the primitive cell, and didn't keep that symmetry.", "The pairs that N bridges at over 140° are Cr–N–Cr at 3.63 Å (178°).", "This is the lowest state found from 20 collinear starts. The list's distances and energies, per Cr, are from rougher runs with fewer k-points, on the structure to which parallel spins first relaxed. With the two compared states relaxed and with the full k-points, the lowest of them no longer lies lower. One opposed order ends in a cell of another shape, which differs from this one by a strain of up to 12%, and lies 104 meV per Cr above this state. That isn't a coupling of the spins. The list leaves out further states, from +12.6 up.", "Parallel spins gain 102 meV per Cr by a distortion that changes the crystal's symmetry, to which an opposed order led.", "It is a half-metal, with its gap in the minority spin.", "The ground state's bands, in r²SCAN, touch or overlap only slightly, and that functional can close a real gap."]}}